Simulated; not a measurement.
{"formula": "KHf(CO3)(PO4)", "space_group": "P2_1", "property": "effective masses", "method": {"name": "r²SCAN without spin–orbit coupling or phonons, as the bare bands' conductivity masses, averaged over each edge's carriers at 300 K", "program": "The DFT code and BoltzTraP2 26.3.1"}, "notes": ["A carrier's mass is the harmonic mean over directions.", "The distance to the next band is the least at one k-point, among the states within 0.1 eV of the edge.", "A density-of-states mass gives the effective density of states at 300 K, and can lie under the conductivity mass where a band isn't parabolic.", "Values are capped at 50 mₑ. A heavier mass is only rough, and the interpolation's noise can make it far too light.", "Coordinates of k are in the reciprocal axes of the conventional cell.", "The remaining notes are on the crystal's structure and ground state.", "The gap in r²SCAN is typically 20 to 30% too narrow, by our tests."], "caution": "Some of these results are doubtful; see the notes after them.", "structure": {"cell": {"a": 5.351, "b": 6.595, "c": 9.588, "beta": 83.1}, "sites": [["K", "2a", 0.4253, 0, 0.1278], ["Hf", "2a", 0.2295, 0.1198, 0.6607], ["C", "2a", 0.024, 0.1308, 0.9167], ["P", "2a", 0.215, 0.6223, 0.566], ["O", "2a", 0.0439, 0.1196, 0.488], ["O", "2a", -0.1047, 0.1424, 0.8083], ["O", "2a", -0.0674, 0.1203, 0.0402], ["O", "2a", 0.2388, 0.8097, 0.6571], ["O", "2a", 0.2471, 0.4347, 0.6554], ["O", "2a", 0.4157, 0.626, 0.438], ["O", "2a", 0.2732, 0.1293, 0.8763]], "relaxed_in": "r²SCAN", "starting_structure": "a calculated one from the Materials Project"}, "values": {"electron_mass_mₑ": 5.8, "electron_masses_by_direction_mₑ": {"along b": 2.7, "along a": 7.3, "normal to the ab plane": "over 50"}, "electron_density_of_states_mass_mₑ": 10, "effective_density_of_conduction_states_at_300_K_per_cm3": 8.3e+20, "conduction_bottom_at": "zone-boundary point k = (0.5, 0.5, 0.5)", "distance_to_the_next_conduction_band_eV": 0.0, "hole_mass_mₑ": "over 50", "hole_masses_by_direction_mₑ": {"at 19° from a": "over 50", "at 19° from the normal to the ab plane": "over 50", "along b": "over 50"}, "hole_density_of_states_mass_mₑ": 42, "effective_density_of_valence_states_at_300_K_per_cm3": 6.7e+21, "valence_top_at": "zone-boundary point k = (0, 0, 0.5)", "distance_to_the_next_valence_band_eV": 0.0}, "ground_state": {"method": "r²SCAN", "program": "dft", "energy_above_hull_meV_per_atom": 35, "magnetic_order": "none"}, "notes_on_the_results": {"notes": ["Electrons, whose edge lies at the zone-boundary point k = (0.5, 0.5, 0.5): 2.69 mₑ along b, 7.28 along a and over 92 normal to the ab plane, with a harmonic mean of 5.77. Their density-of-states mass, with all bands and valleys, is 10.3 mₑ. Two bands meet at the edge, to within 5 meV.", "Holes, whose edge lies at the zone-boundary point k = (0, 0, 0.5): 160 mₑ at 19° from a, 210 at 19° from the normal to the ab plane and 220 along b, with a harmonic mean of 190. Their density-of-states mass, with all bands and valleys, is 41.6 mₑ. At the edge's own wavevector, the next band lies 0.03 eV lower. Among the states within 0.1 eV of the edge, that vertical distance falls to zero.", "HSE06 puts the conduction bottom at Γ, so the electrons' masses may differ from these.", "HSE06 puts the valence top at Γ, so the holes' masses may differ from these.", "The remaining notes are on the crystal's structure and ground state.", "The crystal's relaxation moved far from the starting structure."], "on_the_method": {"known_error": "We have no test on bands as narrow as its electrons' and holes', whose masses depend strongly on the functional, and whose real carriers often hop as small polarons."}}, "run_times": {"this_property": ["r²SCAN single point with band energies, 5 runs (22 atoms, 30 k-points): from 25 s (bands at 54 k-points) to 2.0 min (bands at 320 k-points) on 16 vCPUs, summing to 4.7 min.", "r²SCAN single point with band energies (22 atoms, 30 k-points, bands at 1 k-point): 23 s on 4 vCPUs (Intel Xeon).", "BoltzTraP2, band interpolation and Boltzmann transport (22 atoms, 9 bands, 486 irreducible k-points): 5 s on 4 vCPUs (AMD EPYC).", "Together these used 77 vCPU-minutes."]}}